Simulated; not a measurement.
{"formula": "BaAg3F12", "space_group": "R-3c", "property": "magnetic moments under pressure", "method": {"name": "r²SCAN, from cells of slightly less and more volume with the shape and atoms relaxed, at 0 K", "program": "dft", "known_error": "In our tests of r²SCAN on three strongly magnetic metals, the net moment's fall with pressure was within 12% of the measured one in two of them, but three times too small in YFe₂, and in 29 crystals whose d ln m/d ln V was 1 or more, another meta-GGA found no magnetic order in half, and typically differed by a factor of two in the rest."}, "notes": ["The remaining notes are on the crystal's structure and ground state.", "Without a U, r²SCAN can turn an insulating oxide or halide with moments into a metal.", "r²SCAN can give a metal moments that are too large, or that the real one lacks, and can choose the wrong order."], "caution": "Some of these results are doubtful; see the notes after them.", "values": {"log_moment_slope_with_log_volume": 0.06, "hydrostatic_bulk_modulus_GPa": 21.8}, "structure": {"cell": {"a": 10.433, "c": 14.752}, "sites": [["Ag", "18e", 0.364, 0, 0.25], ["Ba", "6a", 0, 0, 0.25], ["F", "36f", 0.0284, 0.5097, 0.9167], ["F", "36f", 0.0836, 0.1834, 0.5892]], "relaxed_in": "r²SCAN", "starting_structure": "a calculated one from the Alexandria database"}, "ground_state": {"method": "r²SCAN", "program": "dft", "energy_above_hull_meV_per_atom": 54, "magnetic_order": "ferromagnetic", "kind_of_order_is_decided_in_this_method": false}, "notes_on_the_results": {"notes": ["With 2% less and more volume (steps of 0.02 in ln V), and the shape and atoms relaxed, in the same magnetic order, the pressure changes by +0.47 and −0.40 GPa, which is a bulk modulus of 21.8 GPa. Each 1% of volume changes a by 0.29% and c by 0.42%.", "The integral of the spin density's size, which is 0.07 μB per atom, changes by −0.12% when squeezed and by +0.11% when stretched, so d ln m/d ln V is 0.06. The net moment doesn't change.", "In this method a strain lowers the structure's energy, so it is mechanically unstable, and these results are for it with its symmetry kept.", "The remaining notes are on the crystal's structure and ground state.", "The ground state's Fermi level lies less than 0.1 eV below a gap of about 2.0 eV, with 2 holes between them for every 32 atoms."]}, "run_times": {"this_property": ["r²SCAN relaxation in a fixed cell, 5 runs (32 atoms, 200 k-points, spin-polarised): from 67 s (2 steps) to 2.1 min (4 steps) on 16 vCPUs, summing to 8.3 min."]}}